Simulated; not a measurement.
{"material": "amorphous Si₀.₉Tm₀.₁O₁.₉₅ on 4H-SiC", "family": "amorphous insulators on GaN and silicon carbide", "design": {"channel": "4H-SiC", "host": "Si", "guest": "Tm", "share": 0.1, "nitrogen": 0}, "what": "one cell of amorphous Si₀.₉Tm₀.₁O₁.₉₅", "formula": "Tm4O76Si35", "method": "Quenched from the melt with the learned potential PET-MAD, which also gave the vibrations, and relaxed with its cell in r²SCAN (our DFT code). The gap with vibrations is from one snapshot, so its difference from the gap at rest is noisy. A gap is at Γ. It passes over one filled level for every 20 anions, and up to as many empty ones that are spread over fewer than ten atoms. The optical permittivity is from r²SCAN in VASP.", "check_against_measurements": {"summary": "Barriers for holes were compared with 18 photoemission values from three groups, mostly of simple oxides on GaN. A change of insulator within one group's values was 0.63 eV off, against 1.03 eV for predicting no change, but among the metal oxides alone it was hardly better than predicting no change. Barriers for electrons failed the same check (1.6 eV off, no better than no change), and oxynitrides, the interface's own dipole and the other properties are unchecked.", "properties": {"barrier for holes": {"bar": "missed, with an error in a change of 0.63 eV, where 0.5 was allowed and predicting no change gives 1.03", "least_change_taken_as_resolved": "0.65 eV"}}, "failed": {"barrier for electrons": "an error in a change of 1.63 eV, against a bar of 0.50 and 1.60 for predicting no change"}}, "known_limit": "Against 12 measured cases on GaN and SiC, ten of this method's conduction edges were within about 0.8 eV, as often high as low. MgO's was about 3 eV too low, and that of an oxide of Al and Ti 1.5 eV too high. So a change in the barrier for electrons between insulators was no better than predicting none. Where our DFT code holds a lanthanide's 4f shell in the core, it uses pslibrary's PAW files with an added f projector. That projector was set by agreement with VASP, so a repeat in VASP isn't wholly independent.", "caveats": ["The learned potential treated Tm as Lu. DFT has Tm with its 4f shell in the core, so the edges leave out any 4f levels.", "By our own rule, a cell is partly crystallised if its cations' strongest Bragg peak is over half a perfect crystal's. Glassy ones have 0.15 to 0.4 of it, and some lie between.", "The hybrid's gaps of these glasses can miss those of real films by about 2 eV either way. Silica's is 9.9 eV against a measured 8.9 (Afanas'ev and Stesmans, 2000), and MgO's barriers on GaN are 2.3 eV for holes and 0.1 for electrons, against a measured 1.2 and 2.8 (Supardan and colleagues, 2019)."], "quench_ps": 13.8, "partly_crystallised": false, "density_g_cm3": 2.732, "optical_permittivity_zz": 2.245, "gap_ev": {"r2scan": 5.188, "hse06": 6.272, "dielectric_dependent_pbe0": 8.994, "dielectric_dependent_pbe0_with_vibrations": 8.757}, "cations": {"Si": {"anions_around": 4.029, "median_bond_angstrom": 1.618}, "Tm": {"anions_around": 5.0, "median_bond_angstrom": 2.151}}, "largest_force_left_ev_angstrom": 0.021, "structure_from_learned_potential": {"lattice_angstrom": [[12.077, 0.0, 0.0], [0.0, 12.077, 0.0], [0.0, 0.0, 12.077]], "sites_fractional": [["Tm", 0.3926, 0.3521, 0.4798], ["Si", 0.7323, 0.0128, 0.3699], ["Si", 0.6945, 0.2465, 0.9591], ["Si", 0.9446, 0.3216, 0.2424], ["Si", 0.858, 0.1422, 0.8221], ["O", 0.2964, 0.7889, 0.0921], ["O", 0.2697, 0.4725, 0.2435], ["O", 0.5748, 0.2958, 0.924], ["Si", 0.0879, 0.4922, 0.9707], ["O", 0.1524, 0.9283, 0.1677], ["O", 0.1332, 0.7202, 0.2391], ["O", 0.0219, 0.3592, 0.623], ["Si", 0.3554, 0.3728, 0.2578], ["O", 0.1035, 0.9675, 0.6085], ["O", 0.4695, 0.1513, 0.7864], ["O", 0.3224, 0.0685, 0.1446], ["O", 0.389, 0.7776, 0.4567], ["O", 0.5551, 0.6641, 0.0759], ["O", 0.859, 0.4252, 0.252], ["Si", 0.0536, 0.6273, 0.5567], ["O", 0.7512, 0.8237, 0.7925], ["Si", 0.7991, 0.7158, 0.8532], ["Si", 0.8098, 0.7758, 0.2933], ["Si", 0.7261, 0.4405, 0.2473], ["O", 0.081, 0.7669, 0.0387], ["O", 0.1436, 0.5385, 0.5985], ["Tm", 0.1453, 0.2369, 0.3951], ["O", 0.3271, 0.9237, 0.2957], ["O", 0.6844, 0.1774, 0.0737], ["Si", 0.9248, 0.3032, 0.9863], ["O", 0.2947, 0.9706, 0.4972], ["Si", 0.0214, 0.8655, 0.5752], ["Si", 0.8958, 0.316, 0.6317], ["O", 0.7976, 0.611, 0.7718], ["O", 0.7054, 0.5201, 0.1381], ["O", 0.3115, 0.2761, 0.346], ["O", 0.318, 0.7219, 0.8286], ["Si", 0.8089, 0.9222, 0.7188], ["O", 0.0593, 0.3631, 0.2981], ["Tm", 0.3808, 0.9222, 0.0266], ["O", 0.7543, 0.7063, 0.3947], ["Si", 0.8194, 0.5486, 0.6541], ["O", 0.9383, 0.1855, 0.9211], ["Si", 0.287, 0.4198, 0.8397], ["Si", 0.1464, 0.4058, 0.624], ["O", 0.364, 0.3181, 0.876], ["O", 0.9053, 0.8724, 0.6424], ["O", 0.7087, 0.9742, 0.6482], ["O", 0.7215, 0.5729, 0.567], ["Si", 0.6427, 0.1933, 0.1999], ["Si", 0.2984, 0.8663, 0.4139], ["O", 0.7761, 0.904, 0.306], ["O", 0.6867, 0.5035, 0.358], ["O", 0.5518, 0.6402, 0.4613], ["O", 0.434, 0.1476, 0.9969], ["O", 0.9885, 0.8511, 0.446], ["Si", 0.9005, 0.178, 0.4427], ["O", 0.4476, 0.233, 0.584], ["O", 0.3627, 0.3017, 0.1401], ["O", 0.1158, 0.8044, 0.8284], ["O", 0.0018, 0.3959, 0.9292], ["O", 0.0576, 0.6358, 0.4192], ["O", 0.5261, 0.8499, 0.9629], ["O", 0.9014, 0.2162, 0.312], ["O", 0.512, 0.1628, 0.2041], ["O", 0.9571, 0.2849, 0.1145], ["O", 0.4324, 0.6617, 0.6438], ["O", 0.2929, 0.0932, 0.6661], ["Si", 0.6802, 0.6061, 0.4439], ["Si", 0.461, 0.2302, 0.8919], ["Si", 0.2463, 0.8354, 0.8127], ["O", 0.7931, 0.3377, 0.9756], ["O", 0.8671, 0.0115, 0.7995], ["O", 0.1721, 0.0941, 0.307], ["O", 0.5223, 0.6577, 0.847], ["O", 0.8865, 0.211, 0.7124], ["O", 0.7309, 0.1643, 0.8602], ["Si", 0.6857, 0.6456, 0.102], ["Si", 0.238, 0.98, 0.6172], ["Si", 0.4083, 0.6411, 0.7744], ["Tm", 0.1168, 0.534, 0.2551], ["O", 0.4971, 0.0224, 0.6196], ["O", 0.2192, 0.3508, 0.5265], ["O", 0.9321, 0.5885, 0.5963], ["O", 0.0703, 0.5997, 0.8909], ["O", 0.6991, 0.1043, 0.279], ["O", 0.9155, 0.745, 0.9064], ["O", 0.6681, 0.321, 0.234], ["O", 0.2043, 0.3829, 0.7416], ["O", 0.4608, 0.4119, 0.3297], ["O", 0.282, 0.9317, 0.8951], ["O", 0.7498, 0.7318, 0.1777], ["Si", 0.057, 0.7652, 0.3579], ["Si", 0.2368, 0.0078, 0.2368], ["Si", 0.5609, 0.7255, 0.9545], ["Si", 0.049, 0.7291, 0.9161], ["O", 0.2758, 0.873, 0.6881], ["O", 0.8258, 0.0669, 0.4484], ["O", 0.9399, 0.7537, 0.2788], ["O", 0.0216, 0.1634, 0.4892], ["O", 0.566, 0.8219, 0.5821], ["O", 0.2149, 0.4537, 0.9462], ["O", 0.065, 0.52, 0.0965], ["Si", 0.4047, 0.1764, 0.1262], ["Si", 0.4257, 0.1283, 0.6608], ["O", 0.8435, 0.2807, 0.5129], ["O", 0.7082, 0.691, 0.9604], ["Si", 0.1708, 0.7981, 0.1326], ["O", 0.0784, 0.7469, 0.6092], ["Si", 0.5991, 0.9518, 0.5742], ["Si", 0.4829, 0.7273, 0.537], ["O", 0.6264, 0.9819, 0.4463], ["O", 0.1789, 0.8115, 0.4087], ["O", 0.8232, 0.418, 0.6808], ["O", 0.368, 0.5151, 0.7905]]}, "structure_after_r2scan": {"lattice_angstrom": [[12.079, -0.235, 0.035], [-0.235, 12.007, 0.048], [0.035, 0.048, 12.052]], "sites_fractional": [["Tm", 0.397, 0.3668, 0.4802], ["Si", 0.7313, 0.0064, 0.3653], ["Si", 0.6925, 0.25, 0.9567], ["Si", 0.9416, 0.325, 0.2452], ["Si", 0.854, 0.1396, 0.8272], ["O", 0.29, 0.7968, 0.0884], ["O", 0.2754, 0.4746, 0.2417], ["O", 0.576, 0.3026, 0.9209], ["Si", 0.0923, 0.4927, 0.9713], ["O", 0.1454, 0.9299, 0.1719], ["O", 0.1323, 0.722, 0.2401], ["O", 0.02, 0.3602, 0.6199], ["Si", 0.3616, 0.378, 0.2561], ["O", 0.1096, 0.9693, 0.6057], ["O", 0.4735, 0.1571, 0.7834], ["O", 0.3158, 0.0728, 0.1411], ["O", 0.3922, 0.7774, 0.4503], ["O", 0.5534, 0.6564, 0.0748], ["O", 0.858, 0.4274, 0.2558], ["Si", 0.0486, 0.6281, 0.5602], ["O", 0.7505, 0.8153, 0.7865], ["Si", 0.7983, 0.7103, 0.8504], ["Si", 0.8102, 0.7722, 0.294], ["Si", 0.7246, 0.4382, 0.2505], ["O", 0.0734, 0.7691, 0.04], ["O", 0.1404, 0.5446, 0.6045], ["Tm", 0.1467, 0.2404, 0.3959], ["O", 0.3264, 0.9268, 0.2917], ["O", 0.6783, 0.1796, 0.0715], ["Si", 0.9232, 0.3037, 0.9885], ["O", 0.3033, 0.9707, 0.4947], ["Si", 0.021, 0.8691, 0.5744], ["Si", 0.8942, 0.3113, 0.6338], ["O", 0.792, 0.6017, 0.7741], ["O", 0.7013, 0.5121, 0.1375], ["O", 0.3156, 0.283, 0.3481], ["O", 0.3176, 0.7181, 0.8261], ["Si", 0.807, 0.9218, 0.7184], ["O", 0.0584, 0.3659, 0.3002], ["Tm", 0.3892, 0.9282, 0.0259], ["O", 0.7574, 0.706, 0.4016], ["Si", 0.8135, 0.5402, 0.6563], ["O", 0.9318, 0.1832, 0.9288], ["Si", 0.2863, 0.4167, 0.8394], ["Si", 0.1451, 0.4101, 0.6245], ["O", 0.3603, 0.3143, 0.8755], ["O", 0.905, 0.8823, 0.6399], ["O", 0.7087, 0.9759, 0.6494], ["O", 0.7149, 0.5636, 0.5703], ["Si", 0.6405, 0.1888, 0.1998], ["Si", 0.3019, 0.8664, 0.4113], ["O", 0.7757, 0.8999, 0.3009], ["O", 0.686, 0.503, 0.3597], ["O", 0.5521, 0.6409, 0.4633], ["O", 0.4361, 0.1494, 0.9961], ["O", 0.9917, 0.8532, 0.4445], ["Si", 0.8987, 0.1749, 0.4438], ["O", 0.4482, 0.2434, 0.5821], ["O", 0.3701, 0.3053, 0.1395], ["O", 0.1218, 0.8083, 0.8311], ["O", 0.0052, 0.3946, 0.9292], ["O", 0.0539, 0.6356, 0.4225], ["O", 0.5325, 0.8484, 0.9691], ["O", 0.8981, 0.2166, 0.3139], ["O", 0.5086, 0.1574, 0.2046], ["O", 0.9529, 0.2887, 0.1175], ["O", 0.4269, 0.6579, 0.64], ["O", 0.2986, 0.0935, 0.6637], ["Si", 0.6789, 0.6036, 0.4474], ["Si", 0.4613, 0.2337, 0.8895], ["Si", 0.2534, 0.8342, 0.8101], ["O", 0.7943, 0.341, 0.974], ["O", 0.8599, 0.0081, 0.8075], ["O", 0.1752, 0.0951, 0.3114], ["O", 0.5228, 0.6617, 0.8443], ["O", 0.8912, 0.2064, 0.7168], ["O", 0.7269, 0.1659, 0.8595], ["Si", 0.6829, 0.6385, 0.1023], ["Si", 0.244, 0.9789, 0.614], ["Si", 0.4084, 0.6406, 0.7727], ["Tm", 0.1232, 0.5359, 0.2569], ["O", 0.5034, 0.0329, 0.6141], ["O", 0.2196, 0.3618, 0.5251], ["O", 0.9265, 0.5836, 0.5971], ["O", 0.074, 0.6013, 0.893], ["O", 0.6962, 0.0959, 0.2732], ["O", 0.9172, 0.7417, 0.8983], ["O", 0.6682, 0.3148, 0.2409], ["O", 0.2012, 0.3817, 0.7418], ["O", 0.4683, 0.421, 0.3248], ["O", 0.2993, 0.9317, 0.8878], ["O", 0.7475, 0.7229, 0.1816], ["Si", 0.0568, 0.7651, 0.359], ["Si", 0.2345, 0.0097, 0.2375], ["Si", 0.5629, 0.7238, 0.9554], ["Si", 0.0496, 0.7302, 0.9157], ["O", 0.2789, 0.87, 0.6829], ["O", 0.8242, 0.0606, 0.4453], ["O", 0.9399, 0.7529, 0.2796], ["O", 0.0197, 0.1624, 0.4889], ["O", 0.5595, 0.8245, 0.589], ["O", 0.2179, 0.4548, 0.946], ["O", 0.0713, 0.5186, 0.098], ["Si", 0.4046, 0.1788, 0.1252], ["Si", 0.4306, 0.1344, 0.6574], ["O", 0.8409, 0.2726, 0.5166], ["O", 0.7088, 0.6884, 0.9612], ["Si", 0.1653, 0.8022, 0.1318], ["O", 0.0697, 0.7492, 0.6131], ["Si", 0.5993, 0.9543, 0.5746], ["Si", 0.4813, 0.728, 0.5353], ["O", 0.6259, 0.9731, 0.4437], ["O", 0.181, 0.8095, 0.4111], ["O", 0.819, 0.409, 0.6832], ["O", 0.3716, 0.5116, 0.7893]]}, "run_times": ["r²SCAN and HSE06 on the channel's crystal in our DFT code (8 atoms): 8 s on 16 vCPUs (Intel Xeon).", "melt, quench and vibrations of the glass with PET-MAD, 6 runs (115 atoms): 1,721 to 2,718 s each on 4 vCPUs (AMD EPYC).", "r²SCAN relaxation of the glass in our DFT code, 6 runs (115 atoms): 211 to 540 s each on 16 vCPUs (Intel Xeon).", "levels of the glass in our DFT code, once with HSE06 and twice with dielectric-dependent PBE0, 6 runs (115 atoms): 293 to 575 s each on 16 vCPUs (Intel Xeon).", "melt and quench of the insulator on the channel with PET-MAD, 10 runs (286 atoms): 1,356 to 2,663 s each on 16 vCPUs (AMD EPYC).", "r²SCAN relaxation of the stack in our DFT code, 10 runs (382 atoms): 235 to 576 s each on 16 vCPUs (Intel Xeon)."]}